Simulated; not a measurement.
{"formula": "KRhIO6", "space_group": "P312", "property": "relaxed structure and formation energy", "method": {"name": "r²SCAN", "program": "our DFT code", "known_error": "On oxides and halides in our tests, it missed measured formation enthalpies by 0.07 eV per atom and volumes by 1% on average. Its competing phases and elements may have used any of our builds. Put on one zero, their energies agreed within 0.13 meV per atom in nine of ten, but about one magnetic run in fifty ended in another state."}, "notes": ["A learned potential took the relaxation's first steps, and DFT finished it. No distortion of lower symmetry was looked for, except any that an order of spins or orbitals brings, so the crystal may be unstable against one.", "The values with spin–orbit coupling rest on a further run, with no atom moved and the spins started along c. All the others leave it out.", "The hull is built from a list of measured and predicted phases of these elements, in the same method. Most of those were relaxed by a learned potential and then loosely by DFT, which in a few left the potential's cell as it was.", "In our tests the cohesive energies of 22 transition metals missed by 0.4 eV per atom on average, and a compound carries its elements' errors in proportion.", "The formation energy is relative to bcc K, fcc Rh, solid I₂ and O₂ molecules.", "Our list of phases has no other structure of this formula, so none was compared.", "The magnetic orders were compared without spin–orbit coupling, which is strong on Rh, and can change which is lowest.", "r²SCAN can choose the wrong magnetic order, or give one to a crystal that really has none."], "caution": "Some of these results are doubtful; see the notes after them.", "values": {"formation_energy_eV_per_atom": -0.833, "energy_above_hull_meV_per_atom": 41, "cohesive_energy_eV_per_atom": 3.57, "band_gap_eV": 0.4, "gap_is_direct": false, "least_direct_gap_eV": 0.47, "density_g_per_cm3": 4.36, "volume_Å3_per_atom": 15.43, "magnetic_order": "ferromagnetic", "kind_of_order_is_decided_in_this_method": false, "net_moment_μB_per_formula_unit": 1.0, "formation_energy_with_spin_orbit_eV_per_atom": -0.825, "band_gap_with_spin_orbit_eV": 0.39, "dimensions_of_bonding": 3, "is_polar": false, "nearest_neighbours_Å": {"I–O": 1.91, "Rh–O": 1.99, "K–O": 2.74}, "neighbours": {"K": "6 O at 2.74 Å [KO₆ octahedron, angles 76 to 105°]", "Rh": "6 O at 1.99 Å [RhO₆ octahedron, angles 78 to 96°]", "I": "6 O at 1.91 Å [IO₆ octahedron, angles 82 to 96°]", "O": "1 I at 1.91 Å, 1 Rh at 1.99 Å (I–O–Rh 100°) and 1 K at 2.74 Å"}, "lowest_mixture_of_other_formulas": [{"formula": "KIO3", "space_group": "R3", "share_of_atoms": 0.556, "formation_energy_eV_per_atom": -0.994, "structure_is_from": "the Materials Project"}, {"formula": "RhO2", "space_group": "P4_2/mnm", "share_of_atoms": 0.333, "formation_energy_eV_per_atom": -0.956, "structure_is_from": "the Materials Project"}, {"formula": "O2", "space_group": "C2/m", "share_of_atoms": 0.111, "formation_energy_eV_per_atom": -0.028, "structure_is_from": "the Materials Project"}], "energy_above_that_mixture_meV_per_atom": 41}, "structure": {"cell": {"a": 5.168, "c": 6.005}, "sites": [["K", "1a", 0, 0, 0], ["Rh", "1d", "1/3", "2/3", 0.5], ["I", "1f", "2/3", "1/3", 0.5], ["O", "6l", 0.3818, 0.0116, 0.6793]], "relaxed_in": "r²SCAN", "before_relaxation": {"source": "a calculated one, made by putting other elements into a structure from the Materials Project or the Crystallography Open Database and relaxing it with the learned potential PET-OMat", "space_group": "P312", "cell": {"a": 5.227, "c": 6.137}, "sites": [["K", "1a", 0, 0, 0], ["Rh", "1d", "1/3", "2/3", 0.5], ["I", "1f", "2/3", "1/3", 0.5], ["O", "6l", 0.3775, 0.0071, 0.6769]]}}, "repeats": [{"of": "relaxation and ground state", "report": ["VASP relaxed KRhIO₆ again in r²SCAN, from our DFT code's structure but with its own starting spins, with VASP's own PAW files and energies of the elements. Our DFT code's values are in brackets.", "It has space group P312, with a = 5.160 Å (5.168 Å), c = 5.991 Å (6.005 Å), and no atom shifted by more than 0.006 Å within the cell.", "Formation energy: −0.867 eV per atom (−0.833).", "Volume: 15.35 Å³ per atom (15.43).", "Gap: 0.40 eV (0.40).", "Net moment: 1.00 μB per formula unit (1.00).", "Largest site moment: 0.49 μB (0.49).", "Magnetism: undecided, since the lowest states are too close to rank with confidence. One has opposed spins and no net moment, and the results here are for another, which is ferromagnetic, with a net moment of 1.00 μB per formula unit (μ₀M = 0.084 T). The moments within atomic spheres, whose radii are about 0.4 of each atom's shortest bond and so grow with it, are Rh 0.49; O 0.14, 0.03 and 0.00 μB.", "This is the lowest state found from 15 collinear starts. On one structure close to the final one, rougher runs with fewer k-points give the states these energies in meV per Rh, by the share of Rh–Rh pairs that are opposed: half at 5.13 Å and none at 5.99 Å, −0.7; none at 5.13 Å and all at 5.99 Å, −0.6; parallel, 0; half at 5.13 Å and all at 5.99 Å, +2.9; all at 5.13 Å and all at 5.99 Å, +6.8. With each relaxed and with the full k-points, the best other state lies 1.6 meV per Rh higher. In the rougher runs, an opposed order at −0.7 meV per Rh has a gap in r²SCAN that is 0.15 eV wider than parallel spins'. The list leaves out further states, from +14.1 up.", "The written symmetry leaves electrons in a partly filled degenerate level, so strains that split it were tried too, and led to this state.", "Parallel spins gain 80 meV per Rh on leaving the crystal's symmetry, under which the electrons share a degenerate level's orbitals equally. That comes from filling some of those orbitals rather than others, together with the distortion, and mostly from the filling if the atoms hardly move.", "That distortion strains the crystal by up to 1.7% and shifts atoms by up to 0.06 Å, which is averaged out in the structure above. Before that averaging, Rh has 6 O (2 at 1.93, 2 at 2.01 and 2 at 2.02 Å)."], "run_times": {"this_calculation": ["The learned potential PET-OMat, finite-difference Hessian to precondition DFT's relaxation, 2 runs (9 atoms): 10 to 11 s each on 4 vCPUs (AMD EPYC)."]}}], "notes_on_the_results": {"notes": ["Through its 6 O, Rh shares edges with 3 I. Through its 6 O, I shares edges with 3 Rh. That count leaves out K.", "The magnetic order is undecided, since the lowest states are too close to rank with confidence.", "A distortion to a lower symmetry strains the crystal by up to 1.7% and shifts atoms by up to 0.06 Å, which is averaged out in the structure that is given. Before that averaging, Rh has 6 O (2 at 1.93, 2 at 2.01 and 2 at 2.02 Å).", "The band gap is indirect, from M to Γ. Both edges of the gap belong to the minority spin. The least direct gap within one spin lies at M.", "Spin–orbit coupling changes the gap by at most a third, and on average narrows the direct gaps by under a third of the least one, so the bands are taken not to be inverted by it.", "Without a U, the gap in r²SCAN of a compound with moments on an open d shell can be several times too narrow."]}, "run_times": {"relaxation_and_ground_state": ["The learned potential PET-MAD, first guess at the structure, which DFT may not use (9 atoms): 9 s on 4 vCPUs (Intel Xeon).", "Our DFT code, r²SCAN single point, 16 runs: from 6 s (9 atoms, 81 k-points, spin-polarised) to 31 s (18 atoms, 48 k-points, spin-polarised, light settings) on 4 vCPUs, summing to 3.7 min.", "Our DFT code, r²SCAN single point, 8 runs (spin-polarised): from 7 s (18 atoms, 48 k-points, light settings) to 39 s (36 atoms, 48 k-points, light settings) on 16 vCPUs (Intel Xeon), summing to 2.5 min.", "Our DFT code, r²SCAN relaxation, 3 runs (spin-polarised): from 22 s (9 atoms, 7×7×7 k-mesh, 6 steps) to 97 s (18 atoms, 135 k-points, 7 steps) on 16 vCPUs (Intel Xeon), summing to 2.5 min.", "Our DFT code, r²SCAN single point with band energies, 2 runs (9 atoms, 294 k-points, spin-polarised): 15 s (bands at 20 k-points) and 22 s (bands at 254 k-points) on 16 vCPUs (Intel Xeon).", "Our DFT code, r²SCAN single point with band energies (9 atoms, 84 k-points, bands at 18 k-points, spin-polarised): 23 s on 4 vCPUs (Intel Xeon).", "Our DFT code, r²SCAN+SOC single point with band energies, 2 runs (9 atoms, 84 k-points): 11 s (bands at 18 k-points) and 27 s (with a search for the band edges over many further k-points) on 16 vCPUs.", "Together these used 2.0 vCPU-hours."]}}